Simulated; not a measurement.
{"formula": "NiGa2O4", "space_group": "Cm", "property": "electric field gradients and quadrupole couplings", "method": {"name": "r²SCAN+U (U = 2.4 eV on Ni)", "program": "our DFT code", "known_error": "In our tests on 74 crystals, none a known magnet or with a U, 83 quadrupole couplings lay typically 10% from the measured ones, but small ones can be far off, and in four salts with nearly degenerate d orbitals Fe's Mössbauer splittings were mostly 1.6 to 3 times too large."}, "notes": ["The gradients are for atoms at rest. Vzz is the tensor's principal value of largest size. A coupling is the size of eQVzz/h, for the isotope's tabulated quadrupole moment Q (Stone, IAEA, INDC(NDS)-0833, 2021). A site's number counts its element's sites in the structure's order.", "The gradients are those of the magnetic state, whose order, uneven filling of the orbitals or slight distortion can give a site a gradient or an asymmetry that the structure's symmetry forbids. Where it makes a site's atoms differ, the largest is given. An NQR line leaves out the hyperfine field of that order, which would split it.", "The remaining notes are on the crystal's structure and ground state.", "In our tests on oxides of divalent Mn or Ni, the gap in r²SCAN with a U was mostly too narrow, by up to 1.8 eV.", "r²SCAN+U can choose the wrong magnetic order, or give one to a crystal that really has none."], "caution": "Some of these results are doubtful; see the notes after them.", "structure": {"cell": {"a": 10.109, "b": 5.899, "c": 19.317, "beta": 99.97}, "sites": [["Ni", "2a", 0, 0, 0], ["Ni", "2a", 0.0351, 0, 0.594], ["Ni", "2a", 0.1235, 0, 0.8752], ["Ni", "2a", 0.2469, 0, 0.7504], ["Ni", "2a", 0.5042, 0, 0.4985], ["Ni", "2a", 0.6295, 0, 0.374], ["Ni", "2a", 0.7531, 0, 0.2491], ["Ni", "2a", 0.8766, 0, 0.1246], ["Ga", "2a", 0.2264, 0, 0.1579], ["Ga", "2a", 0.2796, 0, 0.34], ["Ga", "2a", 0.3777, 0, 0.6216], ["Ga", "2a", 0.4732, 0, 0.9081], ["Ga", "2a", 0.5265, 0, 0.0917], ["Ga", "2a", 0.7248, 0, 0.6546], ["Ga", "2a", 0.7737, 0, 0.8436], ["Ga", "2a", 0.98, 0, 0.4077], ["Ga", "4b", 0.0031, 0.2499, 0.2494], ["Ga", "4b", 0.2499, 0.2499, 0.0002], ["Ga", "4b", 0.2561, 0.2492, 0.4979], ["Ga", "4b", 0.4987, 0.2523, 0.7511], ["O", "2a", 0.0543, 0, 0.6977], ["O", "2a", 0.0605, 0, 0.1902], ["O", "2a", 0.1913, 0, 0.0583], ["O", "2a", 0.2054, 0, 0.5564], ["O", "2a", 0.3076, 0, 0.9407], ["O", "2a", 0.3145, 0, 0.438], ["O", "2a", 0.4396, 0, 0.8079], ["O", "2a", 0.4456, 0, 0.3075], ["O", "2a", 0.5556, 0, 0.6885], ["O", "2a", 0.5617, 0, 0.1905], ["O", "2a", 0.692, 0, 0.0587], ["O", "2a", 0.6945, 0, 0.5568], ["O", "2a", 0.8086, 0, 0.9423], ["O", "2a", 0.8144, 0, 0.4405], ["O", "2a", 0.9368, 0, 0.8099], ["O", "2a", 0.9445, 0, 0.3079], ["O", "4b", 0.0716, 0.2435, 0.9405], ["O", "4b", 0.0775, 0.2571, 0.4397], ["O", "4b", 0.1769, 0.2446, 0.81], ["O", "4b", 0.1812, 0.257, 0.3079], ["O", "4b", 0.3203, 0.2348, 0.6875], ["O", "4b", 0.3248, 0.2566, 0.19], ["O", "4b", 0.4286, 0.2321, 0.5604], ["O", "4b", 0.4282, 0.2563, 0.0588]], "relaxed_in": "r²SCAN+U (U = 2.4 eV on Ni)", "starting_structure": "a calculated one from the Alexandria database"}, "values": {"sites": {"Ni1": {"Vzz_1e21_V_per_m2": 1.44, "asymmetry": 0.07, "isotope": "61Ni", "quadrupole_coupling_size_MHz": 5.64, "highest_NQR_line_MHz": 2.82}, "Ni2": {"Vzz_1e21_V_per_m2": -4.91, "asymmetry": 0.74, "isotope": "61Ni", "quadrupole_coupling_size_MHz": 19.3, "highest_NQR_line_MHz": 10.5}, "Ni3": {"Vzz_1e21_V_per_m2": 1.84, "asymmetry": 0.05, "isotope": "61Ni", "quadrupole_coupling_size_MHz": 7.21, "highest_NQR_line_MHz": 3.61}, "Ni4": {"Vzz_1e21_V_per_m2": -0.29, "asymmetry": 0.32, "isotope": "61Ni", "quadrupole_coupling_size_MHz": 1.15, "highest_NQR_line_MHz": 0.582}, "Ni5": {"Vzz_1e21_V_per_m2": 1.53, "asymmetry": 0.04, "isotope": "61Ni", "quadrupole_coupling_size_MHz": 5.98, "highest_NQR_line_MHz": 2.99}, "Ni6": {"Vzz_1e21_V_per_m2": 1.99, "asymmetry": 0.07, "isotope": "61Ni", "quadrupole_coupling_size_MHz": 7.8, "highest_NQR_line_MHz": 3.9}, "Ni7": {"Vzz_1e21_V_per_m2": 1.76, "asymmetry": 0.05, "isotope": "61Ni", "quadrupole_coupling_size_MHz": 6.88, "highest_NQR_line_MHz": 3.44}, "Ni8": {"Vzz_1e21_V_per_m2": 1.68, "asymmetry": 0.06, "isotope": "61Ni", "quadrupole_coupling_size_MHz": 6.57, "highest_NQR_line_MHz": 3.29}, "Ga1": {"Vzz_1e21_V_per_m2": 1.72, "asymmetry": 0.48, "Vzz_axis": "at 83° to its shortest bond (to O)", "isotope": "69Ga", "quadrupole_coupling_size_MHz": 7.11, "highest_NQR_line_MHz": 3.69}, "Ga2": {"Vzz_1e21_V_per_m2": 1.27, "asymmetry": 0.35, "Vzz_axis": "towards a neighbouring O", "isotope": "69Ga", "quadrupole_coupling_size_MHz": 5.25, "highest_NQR_line_MHz": 2.68}, "Ga3": {"Vzz_1e21_V_per_m2": 1.64, "asymmetry": 0.75, "Vzz_axis": "at 77° to its shortest bond (to O)", "isotope": "69Ga", "quadrupole_coupling_size_MHz": 6.8, "highest_NQR_line_MHz": 3.7}, "Ga4": {"Vzz_1e21_V_per_m2": 1.98, "asymmetry": 0.49, "Vzz_axis": "at 79° to its shortest bond (to O)", "isotope": "69Ga", "quadrupole_coupling_size_MHz": 8.19, "highest_NQR_line_MHz": 4.25}, "Ga5": {"Vzz_1e21_V_per_m2": 1.24, "asymmetry": 0.14, "Vzz_axis": "at 82° to its shortest bond (to O)", "isotope": "69Ga", "quadrupole_coupling_size_MHz": 5.12, "highest_NQR_line_MHz": 2.57}, "Ga6": {"Vzz_1e21_V_per_m2": 2.59, "asymmetry": 0.55, "Vzz_axis": "at 84° to its shortest bond (to O)", "isotope": "69Ga", "quadrupole_coupling_size_MHz": 10.7, "highest_NQR_line_MHz": 5.62}, "Ga7": {"Vzz_1e21_V_per_m2": 1.05, "asymmetry": 0.5, "Vzz_axis": "at 88° to its shortest bond (to O)", "isotope": "69Ga", "quadrupole_coupling_size_MHz": 4.33, "highest_NQR_line_MHz": 2.25}, "Ga8": {"Vzz_1e21_V_per_m2": 1.8, "asymmetry": 0.78, "Vzz_axis": "at 86° to its shortest bond (to O)", "isotope": "69Ga", "quadrupole_coupling_size_MHz": 7.44, "highest_NQR_line_MHz": 4.08}, "Ga9": {"Vzz_1e21_V_per_m2": -3.49, "asymmetry": 0.11, "Vzz_axis": "at 12° to its shortest bond (to O)", "isotope": "69Ga", "quadrupole_coupling_size_MHz": 14.4, "highest_NQR_line_MHz": 7.23}, "Ga10": {"Vzz_1e21_V_per_m2": -3.29, "asymmetry": 0.22, "Vzz_axis": "at 13° to its shortest bond (to O)", "isotope": "69Ga", "quadrupole_coupling_size_MHz": 13.6, "highest_NQR_line_MHz": 6.87}, "Ga11": {"Vzz_1e21_V_per_m2": -4.0, "asymmetry": 0.85, "Vzz_axis": "towards a neighbouring O", "isotope": "69Ga", "quadrupole_coupling_size_MHz": 16.5, "highest_NQR_line_MHz": 9.22}, "Ga12": {"Vzz_1e21_V_per_m2": 4.18, "asymmetry": 0.5, "Vzz_axis": "towards a neighbouring O", "isotope": "69Ga", "quadrupole_coupling_size_MHz": 17.3, "highest_NQR_line_MHz": 9.0}, "O1": {"Vzz_1e21_V_per_m2": -2.89, "asymmetry": 0.3, "isotope": "17O", "quadrupole_coupling_size_MHz": 1.79, "highest_NQR_line_MHz": 0.526}, "O2": {"Vzz_1e21_V_per_m2": 6.22, "asymmetry": 0.5, "isotope": "17O", "quadrupole_coupling_size_MHz": 3.85, "highest_NQR_line_MHz": 1.11}, "O3": {"Vzz_1e21_V_per_m2": 6.0, "asymmetry": 0.56, "isotope": "17O", "quadrupole_coupling_size_MHz": 3.71, "highest_NQR_line_MHz": 1.06}, "O4": {"Vzz_1e21_V_per_m2": 0.7, "asymmetry": 0.24, "isotope": "17O", "quadrupole_coupling_size_MHz": 0.434, "highest_NQR_line_MHz": 0.129}, "O5": {"Vzz_1e21_V_per_m2": 6.34, "asymmetry": 0.49, "isotope": "17O", "quadrupole_coupling_size_MHz": 3.93, "highest_NQR_line_MHz": 1.13}, "O6": {"Vzz_1e21_V_per_m2": 5.96, "asymmetry": 0.53, "isotope": "17O", "quadrupole_coupling_size_MHz": 3.69, "highest_NQR_line_MHz": 1.05}, "O7": {"Vzz_1e21_V_per_m2": 5.97, "asymmetry": 0.64, "isotope": "17O", "quadrupole_coupling_size_MHz": 3.7, "highest_NQR_line_MHz": 1.04}, "O8": {"Vzz_1e21_V_per_m2": 5.92, "asymmetry": 0.58, "isotope": "17O", "quadrupole_coupling_size_MHz": 3.67, "highest_NQR_line_MHz": 1.04}, "O9": {"Vzz_1e21_V_per_m2": 6.06, "asymmetry": 0.0, "isotope": "17O", "quadrupole_coupling_size_MHz": 3.75, "highest_NQR_line_MHz": 1.13}, "O10": {"Vzz_1e21_V_per_m2": 6.15, "asymmetry": 0.52, "isotope": "17O", "quadrupole_coupling_size_MHz": 3.81, "highest_NQR_line_MHz": 1.09}, "O11": {"Vzz_1e21_V_per_m2": 6.03, "asymmetry": 0.58, "isotope": "17O", "quadrupole_coupling_size_MHz": 3.73, "highest_NQR_line_MHz": 1.06}, "O12": {"Vzz_1e21_V_per_m2": 6.89, "asymmetry": 0.37, "isotope": "17O", "quadrupole_coupling_size_MHz": 4.27, "highest_NQR_line_MHz": 1.25}, "O13": {"Vzz_1e21_V_per_m2": 5.88, "asymmetry": 0.56, "isotope": "17O", "quadrupole_coupling_size_MHz": 3.64, "highest_NQR_line_MHz": 1.04}, "O14": {"Vzz_1e21_V_per_m2": 5.96, "asymmetry": 0.58, "isotope": "17O", "quadrupole_coupling_size_MHz": 3.69, "highest_NQR_line_MHz": 1.05}, "O15": {"Vzz_1e21_V_per_m2": 5.57, "asymmetry": 0.62, "isotope": "17O", "quadrupole_coupling_size_MHz": 3.45, "highest_NQR_line_MHz": 0.972}, "O16": {"Vzz_1e21_V_per_m2": 6.09, "asymmetry": 0.54, "isotope": "17O", "quadrupole_coupling_size_MHz": 3.77, "highest_NQR_line_MHz": 1.08}, "O17": {"Vzz_1e21_V_per_m2": 7.0, "asymmetry": 0.39, "isotope": "17O", "quadrupole_coupling_size_MHz": 4.33, "highest_NQR_line_MHz": 1.26}, "O18": {"Vzz_1e21_V_per_m2": 6.82, "asymmetry": 0.39, "isotope": "17O", "quadrupole_coupling_size_MHz": 4.22, "highest_NQR_line_MHz": 1.23}, "O19": {"Vzz_1e21_V_per_m2": 6.45, "asymmetry": 0.42, "isotope": "17O", "quadrupole_coupling_size_MHz": 3.99, "highest_NQR_line_MHz": 1.16}, "O20": {"Vzz_1e21_V_per_m2": 6.71, "asymmetry": 0.43, "isotope": "17O", "quadrupole_coupling_size_MHz": 4.15, "highest_NQR_line_MHz": 1.2}, "O21": {"Vzz_1e21_V_per_m2": 6.5, "asymmetry": 0.45, "isotope": "17O", "quadrupole_coupling_size_MHz": 4.02, "highest_NQR_line_MHz": 1.16}, "O22": {"Vzz_1e21_V_per_m2": 6.97, "asymmetry": 0.4, "isotope": "17O", "quadrupole_coupling_size_MHz": 4.31, "highest_NQR_line_MHz": 1.26}, "O23": {"Vzz_1e21_V_per_m2": -3.36, "asymmetry": 0.62, "isotope": "17O", "quadrupole_coupling_size_MHz": 2.08, "highest_NQR_line_MHz": 0.587}, "O24": {"Vzz_1e21_V_per_m2": 6.82, "asymmetry": 0.43, "isotope": "17O", "quadrupole_coupling_size_MHz": 4.22, "highest_NQR_line_MHz": 1.22}}}, "ground_state": {"method": "r²SCAN+U", "program": "our DFT code", "energy_above_hull_meV_per_atom": 19, "magnetic_order": "antiferromagnetic"}, "notes_on_the_results": {"notes": ["By Löwdin's projections, Ga11's p orbital along the axis of Vzz holds 0.45 electrons, and the two across it 0.43 each on average; Ga12's p orbital along the axis of Vzz holds 0.43 electrons, and the two across it 0.44 each on average; Ga9's p orbital along the axis of Vzz holds 0.45 electrons, and the two across it 0.44 each on average. These counts move charge from anions to cations, so they compare only between sites with like neighbours, and to about 0.03 electron. In our tests an imbalance of under 0.2 electron followed the gradient poorly.", "The gradient at Ni1, Ni2, Ni3, Ni4, Ni5, Ni6, Ni7 and Ni8 is less sure than the known error says. In our repeats of gradients over 0.3 × 10²¹ V/m² that passed our other checks, our DFT code's and VASP's sizes differed by over a quarter at 17 of 48 sites of Ni and 12 of 44 of Ir, against 4% of all others.", "Where the asymmetry is near 1, Vzz's sign and axis say little.", "The remaining notes are on the crystal's structure and ground state.", "The crystal lies 19 meV per atom above another structure of this formula, one from OQMD in space group P4_122.", "The electrons with a U may settle in several states, and this is the lowest that a search found in this cell."]}, "run_times": {"this_property": ["Our DFT code, r²SCAN+U single point with electric field gradients (112 atoms, 48 k-points, spin-polarised): 12 min on 32 vCPUs (AMD EPYC).", "Our DFT code, r²SCAN+U single point (112 atoms, 48 k-points, spin-polarised): 15 min on 32 vCPUs (AMD EPYC).", "Together these used 15 vCPU-hours."]}}